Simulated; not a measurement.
{"property": "capture of carriers at a defect's level", "host": "wurtzite GaN", "formula": "GaN", "space_group": "P6_3mc", "defect": "an interstitial N next to an interstitial N", "symbol": "N_i–N_i", "level": "(+2/+1)", "series": ["Capture at the levels of N_i–N_i in wurtzite GaN", "Capture at the (+2/+1) level of N_i in wurtzite GaN, alone and with a neighbouring defect"], "method": "Every value is calculated by DFT, and not measured, in our plane-wave PAW DFT code. Each is under its method's name: the screened hybrid HSE06; DD-r²SCAN, which is r²SCAN with a share of 1/ε∞ = 0.184 of unscreened exact exchange; the middle-range hybrid HISS; or plain r²SCAN, whose gap is too narrow. The cell has 156 sites, on r²SCAN's lattice, with one mean-value k-point and smooth cutoffs centred on 480 eV (HSE06 and HISS) and 510 eV (DD-r²SCAN and r²SCAN). Each charge's start came from a search of many sites, shapes and spins in r²SCAN and HSE06, on an earlier build. HSE06 relaxed those starts. To find two states that a downhill path joins, one charge's structure is then given the other charge and relaxed. Each method relaxed both states at those spins, and followed each along the line through the minima, with closed shells kept unpolarised. Lower electronic states were searched for at both minima's structures, and not at the other points. The points take a looser SCF tolerance than the default, which moved a test's energy by under 0.2 meV. Where the carrier leaves its orbital on the defect, the difference of the two curves is extended as a straight line. Levels have Kumagai and Oba's correction (Phys. Rev. B 89, 195205), and count from that method's own band edges. The ions beyond the cell are added, as a second vibration that a point charge displaces, to the relaxation energies, Huang–Rhys factors, light, barriers and cross-sections. Cross-sections follow Alkauskas, Yan and Van de Walle (Phys. Rev. B 90, 075202), on each method's anharmonic curves. All take HSE06's electron–phonon coupling with the bands within 26 meV of the edge, uncorrected for the cell's charge, and a point charge's Sommerfeld factor at HSE06's harmonic mean mass. That analysis is by our own code. There is no spin–orbit coupling, dispersion term, vibrational entropy or narrowing of the gap by vibrations.", "lab_check": {"result": "This kind missed most of the marks that were set before it was compared with measurements. Only its levels passed. The figures are HSE06's, mostly for Si, Ge and GaN, and no gate oxide or silicon nitride was checked.", "levels": "Passed in HSE06 and DD-r²SCAN, and missed in the other two. 55 of 57 were found, and missed by 0.13 eV on average (10% of the gap), and by up to 0.67. DD-r²SCAN's missed by 0.13, HISS's by 0.18 and r²SCAN's by 0.28. Differences within a host missed by 0.14 eV, which is 90% of their mean size, though those over 0.2 eV had the right sign in 93% of pairs. The only three in oxides (Ga₂O₃ and ZnO) were all about 0.4 eV too shallow (34 to 71% of their depth). HSE06's gaps of GaN and AlN are 8% too narrow, and the other hybrids' 5 to 16% too wide. Oxides' gaps may be further off.", "relaxation_energies": "Missed. 20 were too large by 0.17 eV on average (53% of the measured mean), as an offset and not a factor, and the other hybrids' were larger still. In GaN about 0.07 eV of that comes from how the measured ones are defined. Changes within a host were good to 28%, and those over 0.1 eV had the right sign in 96% of pairs. Ten phonon energies were 37% too low, largely as they leave out the ions beyond the cell.", "light": "Missed. All 16 energies were too low, by 0.45 eV on average (17%; DD-r²SCAN's missed by 12% and HISS's by 11%) and by up to 1.3 in ZnO, though changes over 0.2 eV within a host all had the right sign. Ten widths in GaN were within 11% on average, but their order was unreliable.", "cross_sections": "Missed badly. 30 of 44 got a value. The 16 that release under three times their relaxation energy were off by a median factor of 10, and by up to 10⁵. The other 14 were off by a median factor of about 6,000, and by up to 10¹⁰ or more, nearly all too low, as were all 7 at attractive centres.", "barriers": "Missed. The cross-sections' own had a value for only 11, which missed by 0.02 eV on average, or as much as their size. Of the 16 classical barriers on the curves, 8 were under 0.1 eV, and the rest were 0.12 to 2.3 eV. So a high barrier or a small cross-section here doesn't show that the real capture is slow."}, "known_error": "A random sample, of 69 levels of 25 defects, was repeated in HSE06 in a cell about twice as large, at one k-point. In gaps over 2 eV the levels moved by 0.3% of the gap on average, the relaxation energies by 1.5% of their mean and the barriers by 5% of theirs. In narrower gaps those were 1.3%, 7% and 27%, the last mostly in a few cases. Cross-sections typically moved under twofold, but at worst by over 10⁵ (in Ge). By the later, fuller set of those repeats, about one in nine distances between the minima, and one in seven Huang–Rhys factors, moved by 10% or more. Searching 26 crossings in all coordinates changed their barriers by about 20% of their mean, and lowered 5 by over 0.1 eV. In a small cell, VASP's HSE06 repeated 172 sums of the two relaxation energies to 0.3% of their mean in the wider gaps, and to 0.5% in the narrower. In one more it ended in another electronic state, and was 55% higher. A barrier that rests on an extended curve is rough. Searching 61 defects again, with three times the random moves, found a lower state at 7 of their 183 stable charges (4%).", "definitions": "Q is the mass-weighted distance along the straight line from the higher charge's minimum (x = 0) to the lower's (x = 1). A charge's relaxation energy is its energy at the other's structure above its own minimum. Its phonon energy is from the cell's curvature along Q about that minimum, and its Huang–Rhys factor counts the phonons in its relaxation. A barrier on the curves is the least classical energy at which the two states meet, with the carrier at its band's edge. Tunnelling or a crossing off the line can make a real activation energy far lower, and a repulsive centre's field adds to it. Marcus's is (released − λ)²/4λ, for the mean relaxation energy λ, where the two are within twofold. A capture is inverted if it releases more than the final charge's relaxation energy. Light's energies are vertical ones, between the level and that band's edge. They're given where they lie in the gap and both charges keep the carrier on the defect, and don't show that it glows. A width is at half height, for a Gaussian. It takes one vibration along the line for all those in the cell, and so is narrower than they would give wherever soft and stiff ones both take part. A cross-section is for direct capture by many phonons alone, into one final structure, and is the coefficient over √(3kT/m), with the density-of-states mass. It leaves out capture through excited or hydrogen-like states, other vibrations, Auger capture and light, so a real one can be far larger. The carrier is taken to be in its band, though many oxides trap holes by themselves. A host's atom between the sites, with an empty site beside it, has sometimes just swung aside by about 1 Å, with its bonds whole. A small v is a vacancy.", "notes_with_values_in_HSE06_unless_they_name_another_method": ["Some of these results are doubtful; see the notes after them."], "band_gap_eV": {"HSE06": 3.21, "DD-r²SCAN": 3.69, "HISS": 4.06, "r²SCAN": 2.36}, "level_above_valence_band_eV": {"HSE06": 1.79, "DD-r²SCAN": 1.94, "HISS": 2.02, "r²SCAN": 1.3}, "distance_between_the_minima_u½Å": {"HSE06": 1.7, "DD-r²SCAN": 1.68, "HISS": 1.54, "r²SCAN": 1.77}, "longest_move_of_an_atom_Å": {"HSE06": 0.22, "DD-r²SCAN": 0.22, "HISS": 0.18, "r²SCAN": 0.25}, "part_of_each_relaxation_energy_from_ions_beyond_the_cell_eV": 0.14, "states": [{"charge": 2, "net_spin_μB": 0, "structure_in_HSE06": "One N lies 0.99 Å from a 4-fold site of Ga, with 2 N at 1.26 to 1.33 Å and 1 Ga at 1.91 Å. One N lies between the sites, with 2 N at 1.26 to 1.36 Å and 1 Ga at 1.94 Å. Those two atoms are 1.26 Å apart. Of the host's other atoms, these have drawn apart: Ga–N from 1.95 to 3.03 Å and Ga–N from 1.95 to 2.92 Å.", "relaxation_energy_eV": {"HSE06": 0.95, "DD-r²SCAN": 0.96, "HISS": 0.96, "r²SCAN": 0.9}, "phonon_energy_meV": {"HSE06": 46, "DD-r²SCAN": 47, "HISS": 51, "r²SCAN": 43}, "Huang_Rhys_factor": {"HSE06": 19.0, "DD-r²SCAN": 19.0, "HISS": 18.0, "r²SCAN": 19.0}}, {"charge": 1, "net_spin_μB": 1, "structure_in_HSE06": "One N lies between the sites, with 2 N at 1.34 to 1.39 Å and 1 Ga at 1.85 Å. One N lies between the sites, with 2 N at 1.34 to 1.39 Å and 1 Ga at 1.88 Å. Those two atoms are 1.34 Å apart. Of the host's other atoms, these have drawn apart: Ga–N from 1.95 to 3.00 Å and Ga–N from 1.95 to 2.91 Å.", "relaxation_energy_eV": {"HSE06": 0.77, "DD-r²SCAN": 0.78, "HISS": 0.83, "r²SCAN": 0.7}, "phonon_energy_meV": {"HSE06": 51, "DD-r²SCAN": 52, "HISS": 55, "r²SCAN": 49}, "Huang_Rhys_factor": {"HSE06": 14.0, "DD-r²SCAN": 14.0, "HISS": 14.0, "r²SCAN": 13.0}}], "electron_capture": {"reaction": "N_i–N_i(+2) + e⁻ → N_i–N_i(+1)", "centre": "attractive", "energy_released_eV": {"HSE06": 1.42, "DD-r²SCAN": 1.75, "HISS": 2.04, "r²SCAN": 1.07}, "barrier_on_the_curves_eV": {"HSE06": "not found, as the level stops moving", "DD-r²SCAN": "not found, as the level stops moving"}, "Marcus's_barrier_eV": {"HSE06": 0.09, "DD-r²SCAN": 0.22, "HISS": 0.37, "r²SCAN": 0.02}, "emitted_light_eV": {"HSE06": 0.65, "DD-r²SCAN": 0.97, "HISS": 1.21, "r²SCAN": 0.37}, "its_width_at_0_K_eV": {"HSE06": 0.38, "DD-r²SCAN": 0.39, "HISS": 0.45}, "absorbed_light_that_frees_the_carrier_eV": {"HSE06": 2.38, "DD-r²SCAN": 2.71, "HISS": 3.0, "r²SCAN": 1.96}, "doubts_on_the_cross_section": "An attractive centre often captures much faster through its hydrogen-like states.", "direct_multiphonon_cross_section_at_300_K_cm²": {"HISS": 3.1e-20, "r²SCAN": 2.1e-15}, "in_HSE06": {"coupling_eV_per_u½Å": 0.017, "coupling_taken_at": "N_i–N_i(+1)", "Sommerfeld_factor_at_300_K": 15.0}}, "hole_capture": {"reaction": "N_i–N_i(+1) + h⁺ → N_i–N_i(+2)", "centre": "repulsive", "energy_released_eV": {"HSE06": 1.79, "DD-r²SCAN": 1.94, "HISS": 2.02, "r²SCAN": 1.3}, "barrier_on_the_curves_eV": {"r²SCAN": 0.05}, "Marcus's_barrier_eV": {"HSE06": 0.25, "DD-r²SCAN": 0.33, "HISS": 0.35, "r²SCAN": 0.08}, "emitted_light_eV": {"HSE06": 0.84, "DD-r²SCAN": 0.98, "HISS": 1.05, "r²SCAN": 0.4}, "its_width_at_0_K_eV": {"HSE06": 0.54, "DD-r²SCAN": 0.55, "HISS": 0.57}, "absorbed_light_that_frees_the_carrier_eV": {"HSE06": 2.56, "DD-r²SCAN": 2.72, "HISS": 2.85, "r²SCAN": 2.0}, "doubts_on_the_cross_section": "With the coupling at N_i–N_i(+1) instead, HSE06 gives 1.6e-20 cm².", "direct_multiphonon_cross_section_at_300_K_cm²": {"HSE06": 2.2e-19, "DD-r²SCAN": 4.9e-20, "HISS": 3e-20, "r²SCAN": 5.4e-18}, "its_range_among_the_hybrids_in_decades": 0.9, "in_HSE06": {"coupling_eV_per_u½Å": 0.018, "coupling_taken_at": "N_i–N_i(+2)", "Sommerfeld_factor_at_300_K": 0.0056, "coefficient_at_300_K_cm³_per_s": 2.2e-12, "cross_section_cm²": {"150 K": 2.6e-20, "450 K": 8.4e-19}, "its_activation_energy_near_300_K_eV": 0.08}}, "agreement_between_methods": {"the_level_lies": {"in the gap's upper half": "HSE06, DD-r²SCAN and r²SCAN", "in the gap's lower half": "HISS"}, "the_lower_barrier_on_the_curves_is": {"the hole's": "HISS and r²SCAN"}, "the_electron's_capture_is": {"inverted": "HSE06, DD-r²SCAN, HISS and r²SCAN"}, "the_hole's_capture_is": {"inverted": "HSE06, DD-r²SCAN, HISS and r²SCAN"}, "range_of_λ_among_the_hybrids_as_percent_of_its_mean": 4}, "atoms_in_HSE06": {"orbital_that_takes_the_carrier": "By Löwdin's projections at x = 0.5 and one k-point, which can make like atoms differ, it has 33% on N2 (mostly p), 32% on N1 (mostly p), 7% on N3 (mostly p) and 5% on N4 (mostly p), and 1% on the half of the atoms that is furthest from the defect.", "bonds_and_near_distances_that_change_most_Å_from_+2_to_+1": ["N1–N2 1.262 → 1.339", "Ga2–N2 1.943 → 1.877", "Ga3–N3 2.010 → 1.950", "Ga4–N3 2.102 → 2.045", "N3–N1 1.330 → 1.386", "Ga1–N1 1.905 → 1.851"], "columns": "atom | place at x = 0, in Å from the defect's middle | move to x = 1, in Å | moments at x = 0 and 1, in μB | Bader charges likewise", "nearest_atoms": ["N1 | 0.06 -0.03 -0.63 | 0.12 0.19 0.02 | 0.00 0.32 | -0.28 -0.45", "N2 | -0.06 0.03 0.63 | -0.06 -0.11 0.05 | 0.00 0.35 | -0.26 -0.42", "N3 | 1.05 -0.61 -1.29 | 0.02 -0.02 -0.02 | 0.00 0.06 | -0.95 -1.06", "N4 | -1.20 0.69 0.97 | -0.03 0.01 0.03 | 0.00 0.05 | -1.00 -1.08", "Ga1 | -1.56 0.90 -1.01 | 0.08 0.00 0.02 | 0.00 0.02 | 1.67 1.68", "Ga2 | 1.20 -0.69 1.92 | -0.03 0.00 -0.02 | 0.00 0.02 | 1.70 1.70", "Ga3 | 0.89 -2.53 -0.72 | -0.01 0.06 0.01 | 0.00 0.02 | 1.70 1.70", "Ga4 | 0.82 -0.47 -3.38 | 0.01 0.00 0.04 | 0.00 0.01 | 1.69 1.69"]}, "curves_in_HSE06": {"columns": "x | Q in u½Å | the cell's energy in eV above its own minimum, of N_i–N_i(+2) | of N_i–N_i(+1). Brackets mark a point that the curve leaves out, as one charge's electrons are changing their state there or before it, and a dash one that wasn't obtained.", "points": ["-1.96 | -3.33 | 2.623 | (3.260)", "-1.45 | -2.48 | 1.417 | (2.193)", "-0.94 | -1.60 | 0.592 | 1.496", "-0.43 | -0.73 | 0.127 | 1.011", "0.00 | 0.00 | 0.000 | 0.623", "0.25 | 0.43 | 0.047 | 0.397", "0.50 | 0.85 | 0.192 | 0.196", "0.75 | 1.28 | 0.445 | 0.053", "1.00 | 1.70 | 0.811 | 0.000", "1.41 | 2.40 | 1.660 | 0.167", "1.77 | 3.02 | 2.634 | 0.608", "2.17 | 3.69 | 3.853 | 1.391", "2.60 | 4.42 | (5.221) | 2.573"]}, "host_crystal": {"primitive_cell_Å": ["3.1839 0.0000 0.0000", "-1.5920 2.7574 0.0000", "0.0000 0.0000 5.1846"], "supercell_matrix": [[3, -1, 1], [-2, -3, 2], [1, -2, -2]], "nearest_image_Å": 12.6, "means_over_directions_in_r²SCAN": {"optical_permittivity": 5.43, "static_permittivity": 9.95, "mean_longitudinal_optical_phonon_meV": 91}, "masses_of_one_band_and_valley_in_HSE06": {"electron": {"density_of_states": 0.2, "harmonic_mean": 0.2}, "hole": {"density_of_states": 1.4, "harmonic_mean": 0.51}}}, "notes_on_the_results": {"notes_with_values_in_HSE06_unless_they_name_another_method": ["In HSE06 and DD-r²SCAN the level stops moving along the line before it reaches the conduction band. An excited state, which an extended curve may follow, or other motions could still take it there, so this doesn't show that electrons are captured slowly."]}, "run_times": ["HSE06 relaxation and search for lower electronic states in our DFT code, 3 runs (158 atoms): 22 to 27 s each on one H100.", "HSE06 in our DFT code: both charges' relaxations, the points of both curves, and the searches for lower electronic states (158 atoms): 191 s on one H100.", "HSE06 relaxation of the perfect supercell, and band edges in the primitive cell, in our DFT code (156 atoms): 19 s on one H200.", "HSE06 electron–phonon couplings with the band edges in our DFT code (158 atoms): 124 s on one H100.", "DD-r²SCAN in our DFT code: both charges' relaxations, the points of both curves, and the searches for lower electronic states (158 atoms): 192 s on one H100.", "DD-r²SCAN relaxation of the perfect supercell, and band edges in the primitive cell, in our DFT code (156 atoms): 17 s on one H200.", "HISS in our DFT code: both charges' relaxations, the points of both curves, and the searches for lower electronic states (158 atoms): 240 s on one H100.", "HISS relaxation of the perfect supercell, and band edges in the primitive cell, in our DFT code (156 atoms): 28 s on one H200.", "r²SCAN in our DFT code: both charges' relaxations, the points of both curves, and the searches for lower electronic states (158 atoms): 907 s on 32 vCPUs (AMD EPYC 9755).", "r²SCAN relaxation of the perfect supercell, and band edges in the primitive cell, in our DFT code (156 atoms): 12 s on one H200."]}